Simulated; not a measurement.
{"formula": "Sr2Au3Ge", "space_group": "Pmm2", "property": "plasma frequency and Fermi velocity", "method": {"name": "r²SCAN", "program": "The DFT code and BoltzTraP2 26.3.1", "known_error": "In our tests on 28 metals, its plasma frequencies missed the measured ones by 13% in the median and were mostly too high, most of all in the magnets Fe and FeSn, at 1.7 and 2.6 times the measured."}, "notes": ["BoltzTraP2 interpolated the bands from 584 irreducible k-points. The sums over the Fermi surface are at 300 K, without spin–orbit coupling. The plasma frequency is Drude's, unscreened. All electrons are taken to have one mean free path λ, which isn't calculated. Correlations that make electrons heavier are left out."], "structure": {"cell": {"a": 4.033, "b": 4.649, "c": 8.009}, "sites": [["Sr", "1a", 0, 0, 0], ["Sr", "1b", 0, 0.5, 0.4834], ["Au", "1c", 0.5, 0, 0.3307], ["Au", "1c", 0.5, 0, 0.6818], ["Au", "1d", 0.5, 0.5, 0.1375], ["Ge", "1d", 0.5, 0.5, 0.8127]], "relaxed_in": "r²SCAN", "starting_structure": "a calculated one from the Alexandria database"}, "values": {"plasma_frequency_eV": 4.13, "rms_fermi_velocity_1e5_m_per_s": 6.86, "resistivity_times_mean_free_path_1e-16_ohm_m2": 20.8, "lowest_plasma_frequency_eV": 3.82, "highest_plasma_frequency_eV": 4.34, "resistivity_times_mean_free_path_along_best_axis_1e-16_ohm_m2": 18.7, "resistivity_times_mean_free_path_along_worst_axis_1e-16_ohm_m2": 24.9}, "ground_state": {"method": "r²SCAN", "program": "dft", "energy_above_hull_meV_per_atom": 25, "magnetic_order": "none"}, "notes_on_the_results": {"notes": ["The plasma frequency is 4.34 eV along a, 4.22 along c and 3.82 along b, with a root mean square of 4.13. On their own k-mesh, these sums have 0.35 states per eV and atom at the Fermi level.", "The resistivity times λ is 18.7 × 10⁻¹⁶ Ω m² along a, 19.8 along c and 24.9 along b, with a harmonic mean of 20.8."]}, "run_times": {"this_property": ["r²SCAN single point with band energies (6 atoms, 320 k-points, bands at 92 k-points): 23 s on 4 vCPUs (AMD EPYC).", "r²SCAN single point with band energies, 4 runs (6 atoms, 320 k-points): from 11 s (bands at 234 k-points) to 17 s (bands at 584 k-points) on 16 vCPUs (AMD EPYC), summing to 57 s.", "BoltzTraP2, band interpolation and Boltzmann transport, 3 runs (6 atoms, 5 bands): from 8 s (92 irreducible k-points) to 9 s (584 irreducible k-points) on 4 vCPUs (Intel Xeon), summing to 25 s.", "Together these used 18 vCPU-minutes."]}}